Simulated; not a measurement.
{"formula": "Na2AcAlH8", "space_group": "P2/m", "property": "spin–orbit splittings at the band edges", "method": {"name": "r²SCAN with spin–orbit coupling", "program": "dft", "known_error": "In our tests on 11 semiconductors with no atom heavier than tellurium, r²SCAN's split-off energies were typically 5% under the measured ones (in Carrier and Wei, arXiv:cond-mat/0403409), while its gaps are usually too narrow, and its spin splittings have had only one test against measurement (Sakano et al., arXiv:1205.3005)."}, "notes": ["The bands, and so the gap, were made self-consistent with spin–orbit coupling, with no atom moved.", "The crystal has an inversion, which with time reversal keeps every level twofold, so no band's spins are split.", "The remaining notes are on the crystal's structure and ground state.", "The gap in r²SCAN is typically 20 to 30% too narrow, by our tests."], "structure": {"cell": {"a": 4.869, "b": 4.761, "c": 6.446, "beta": 111.27}, "sites": [["Na", "2m", 0.3665, 0, 0.7129], ["Ac", "1b", 0, 0.5, 0], ["Al", "1h", 0.5, 0.5, 0.5], ["H", "2m", 0.2138, 0, 0.9806], ["H", "2n", 0.4244, 0.5, 0.7595], ["H", "4o", 0.2379, 0.2557, 0.3725]], "relaxed_in": "r²SCAN", "starting_structure": "a calculated one from the Alexandria database"}, "values": {"r²SCAN_gap_without_the_coupling_eV": 1.88, "r²SCAN_gap_with_the_coupling_eV": 1.89, "valence_top_at": "Γ", "conduction_bottom_at": "Γ", "valence_spin_splitting_meV": 0, "valence_spin_splitting_coefficient_α_eV_Å": 0, "conduction_spin_splitting_meV": 0, "conduction_spin_splitting_coefficient_α_eV_Å": 0}, "ground_state": {"method": "r²SCAN", "program": "dft", "energy_above_hull_meV_per_atom": 52, "magnetic_order": "none"}, "notes_on_the_results": {"notes": ["Without the coupling, neither edge is a threefold level that lies clear of the other bands, so no split-off energy is given."]}, "run_times": {"this_property": ["r²SCAN+SOC single point with band energies (12 atoms, 72 k-points, with a search for the band edges over many further k-points): 50 s on 16 vCPUs (Intel Xeon)."]}}